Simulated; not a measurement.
{"formula": "PtCu2Zn8", "space_group": "Imm2", "property": "electric field gradients and quadrupole couplings", "method": {"name": "r²SCAN", "program": "dft", "known_error": "These runs use's own PAW data, which differ from the ground state's."}, "notes": ["The gradients are for atoms at rest. Vzz is the tensor's principal value of largest size. A coupling is the size of eQVzz/h, for the isotope's tabulated quadrupole moment Q (Stone, IAEA, INDC(NDS)-0833, 2021). A site's number counts its element's sites in the structure's order.", "Spin–orbit coupling is left out, which can move the gradients at and beside Pt. In our tests it moved some heavy elements' by next to nothing, and Bi's in Bi₂Se₃ by over half.", "We haven't compared a gradient at Pt with measurement, so the known error doesn't cover it."], "caution": "Some of these results are doubtful; see the notes after them.", "structure": {"cell": {"a": 4.099, "b": 12.008, "c": 6.21}, "sites": [["Pt", "2a", 0, 0, 0], ["Cu", "4d", 0, 0.3485, 0.0483], ["Zn", "2a", 0, 0, 0.5729], ["Zn", "2b", 0, 0.5, 0.7864], ["Zn", "4d", 0, 0.1653, 0.281], ["Zn", "4d", 0, 0.1928, 0.7596], ["Zn", "4d", 0, 0.3665, 0.4656]], "relaxed_in": "r²SCAN", "starting_structure": "a calculated one from the Alexandria database"}, "values": {"sites": {"Pt": {"Vzz_1e21_V_per_m2": -8.28, "asymmetry": 0.41, "Vzz_axis": "along b"}, "Cu": {"Vzz_1e21_V_per_m2": 1.47, "asymmetry": 0.91, "isotope": "63Cu", "quadrupole_coupling_size_MHz": 7.82, "highest_NQR_line_MHz": 4.42}, "Zn1": {"Vzz_1e21_V_per_m2": 1.47, "asymmetry": 0.73, "isotope": "67Zn", "quadrupole_coupling_size_MHz": 4.34, "highest_NQR_line_MHz": 1.2}, "Zn2": {"Vzz_1e21_V_per_m2": -4.06, "asymmetry": 0.39, "isotope": "67Zn", "quadrupole_coupling_size_MHz": 12.0, "highest_NQR_line_MHz": 3.49}, "Zn3": {"Vzz_1e21_V_per_m2": -2.72, "asymmetry": 0.07, "isotope": "67Zn", "quadrupole_coupling_size_MHz": 8.04, "highest_NQR_line_MHz": 2.41}, "Zn4": {"Vzz_1e21_V_per_m2": 3.06, "asymmetry": 0.58, "isotope": "67Zn", "quadrupole_coupling_size_MHz": 9.02, "highest_NQR_line_MHz": 2.56}, "Zn5": {"Vzz_1e21_V_per_m2": 5.21, "asymmetry": 0.27, "isotope": "67Zn", "quadrupole_coupling_size_MHz": 15.4, "highest_NQR_line_MHz": 4.55}}}, "ground_state": {"method": "r²SCAN", "program": "dft", "energy_above_hull_meV_per_atom": 76, "magnetic_order": "none"}, "notes_on_the_results": {"notes": ["At Pt, a coarser mesh of k-points changes the gradient by 8%.", "By Löwdin's projections in the DFT code, Pt's d orbitals hold 9.39 electrons, and dxy + dx²−y² − (dxz + dyz)/2 − dz² is +0.04, with z along the axis of Vzz. These counts move charge from anions to cations, so they compare only between sites with like neighbours, and to about 0.03 electron. A positive imbalance makes Vzz more positive, but uneven p orbitals, which aren't counted, often outweigh it.", "The gradient at Pt is what is left of large parts that cancel.", "At Cu, Zn1, Zn2, Zn3, Zn4 and Zn5, a coarser mesh of k-points may change the gradient by up to a quarter, or by 0.04 × 10²¹ V/m² where it is small.", "Where the asymmetry is near 1, Vzz's sign and axis say little.", "The remaining notes are on the crystal's structure and ground state.", "The crystal's relaxation began in space group C2 with 11 atoms in the primitive cell, and ended within 0.03 Å of the higher symmetry of space group Imm2."]}, "run_times": {"this_property": ["r²SCAN single point with electric field gradients (11 atoms, 1,280 k-points): 1.9 min on 4 vCPUs (Intel Xeon).", "r²SCAN single point with electric field gradients on a coarser k-mesh as a check (11 atoms, 576 k-points): 78 s on 4 vCPUs (Intel Xeon).", "r²SCAN single point (11 atoms, 576 k-points): 1.9 min on 4 vCPUs (Intel Xeon).", "Together these used 21 vCPU-minutes."]}}